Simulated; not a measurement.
{"formula": "C14H7F4NO", "space_group": "P-1", "property": "band gap", "method": {"name": "HSE06, without phonons or spin–orbit coupling, but for the values that name the coupling", "program": "dft", "known_error": ""}, "notes": ["Coordinates of k are in the reciprocal axes of the conventional cell."], "values": {"band_gap_eV": 2.8, "gap_type": "direct", "valence_top_at": "zone-boundary point k = (0.5, 0.5, 0)", "conduction_bottom_at": "zone-boundary point k = (0.5, 0.5, 0)", "least_direct_gap_eV": 2.8, "band_gap_with_spin_orbit_eV": 2.8}, "structure": {"cell": {"a": 6.161, "b": 7.117, "c": 12.09, "alpha": 88.11, "beta": 80.51, "gamma": 87.41}, "sites": [["C", "2i", 0.0567, 0.3248, 0.2171], ["C", "2i", 0.0852, 0.2515, 0.4104], ["C", "2i", 0.0995, 0.1816, 0.6051], ["C", "2i", 0.1035, 0.1161, 0.8024], ["C", "2i", 0.1133, 0.8062, 0.1716], ["C", "2i", 0.1239, 0.7443, 0.3694], ["C", "2i", 0.1391, 0.6806, 0.5553], ["C", "2i", 0.1655, 0.6092, 0.7494], ["C", "2i", 0.1808, 0.2571, 0.2952], ["C", "2i", 0.2015, 0.1827, 0.4936], ["C", "2i", 0.2056, 0.1114, 0.6937], ["C", "2i", 0.2234, 0.74, 0.255], ["C", "2i", 0.2605, 0.61, 0.6394], ["C", "2i", 0.3511, 0.283, 0.0662], ["H", "2i", 0.2537, 0.5547, 0.8147], ["H", "2i", 0.3502, 0.2076, 0.2719], ["H", "2i", 0.3775, 0.3097, -0.0238], ["H", "2i", 0.3708, 0.1313, 0.4721], ["H", "2i", 0.3823, 0.1333, 0.0836], ["H", "2i", 0.4271, 0.5535, 0.6132], ["H", "2i", 0.4624, 0.3654, 0.1049], ["O", "2i", 0.1277, 0.3387, 0.1056], ["N", "2i", 0.2382, 0.6783, 0.448], ["F", "2i", 0.203, 0.0464, 0.8855], ["F", "2i", 0.2073, 0.7992, 0.0644], ["F", "2i", 0.4108, 0.0364, 0.6705], ["F", "2i", 0.428, 0.6661, 0.2269]], "relaxed_in": "r²SCAN+rVV10", "starting_structure": "a measured one from the Crystallography Open Database"}, "ground_state": {"method": "r²SCAN+rVV10", "program": "dft", "energy_above_hull_meV_per_atom": 354, "band_gap_eV": 2.17, "magnetic_order": "none"}, "notes_on_the_results": {"notes": ["The valence bands are as high at the zone-boundary point k = (0.5, 0.5, 0.5), to within 0.01 eV.", "Spin–orbit coupling doesn't change the gap in r²SCAN on this structure, and so is taken not to change HSE06's.", "The remaining notes are on the crystal's structure and ground state.", "Its volume ends 8% smaller than in the measured structure from which it began. The calculation leaves out thermal and zero-point expansion."]}, "run_times": {"this_property": ["HSE06 single point with band energies (54 atoms, 24 k-points, bands at 4 k-points): 19 s on 32 vCPUs (AMD EPYC).", "r²SCAN single point, 2 runs (54 atoms): 10 s (24 k-points) and 24 s (90 k-points) on 16 vCPUs (AMD EPYC).", "r²SCAN single point with band energies, 2 runs (54 atoms, 24 k-points): 14 s (bands at 60 k-points) and 28 s (bands at 104 k-points) on 16 vCPUs (AMD EPYC).", "r²SCAN+SOC single point with band energies (54 atoms, 24 k-points, with a search for the band edges over many further k-points): 1.8 min on 16 vCPUs (AMD EPYC).", "Together these used 58 vCPU-minutes.", "Of these, the runs added for a study of the band edges with spin–orbit coupling (methods run: r²SCAN, r²SCAN+SOC) used 48 vCPU-minutes.", "A calculation may also rest on runs that weren't added for it."]}}